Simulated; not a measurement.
{"formula": "BaCu(CO3)F2", "space_group": "P6_3/m", "property": "infrared spectrum", "method": {"name": "r²SCAN, from the harmonic vibrations at Γ and the Born charges, with those charges from Berry phases, and with the electronic permittivity in HSE06", "program": "dft", "known_error": "In our tests of r²SCAN on 200 measured infrared and Raman lines of 41 crystals, half of the frequencies were within 1.6% and nine in ten within 7%, soft ones worst, but no intensity was compared with a measurement; none of those tests was on a magnet."}, "notes": ["In our tests HSE06's electronic permittivity was 5% below the measured one in MnO, and 7 to 25% below PBEsol+U's in four oxides.", "By symmetry, the optical modes are 3Ag + 2E1g + 5E2g, seen in Raman spectra alone; 4Au + 5E1u, seen in infrared spectra alone; and 4Bg + 4Bu + 3E2u, seen in neither.", "Only a few kinds of bond are examined in naming a mode's motion, so it may also stretch others.", "The lines are at their harmonic, transverse frequencies. Stability away from Γ wasn't calculated. Intensities are areas, averaged over directions and for a mole of the formula as it's written. A relative one has the largest as 100, and is null where symmetry forbids the line. Brackets give the direction of the field that is absorbed. Only the main shares of the kinetic energy are given.", "The remaining notes are on the crystal's structure and ground state.", "r²SCAN can choose the wrong magnetic order, or give one to a crystal that really has none."], "caution": "The crystal's structure or ground state is in some doubt; see the notes after the results.", "values": {"infrared_active_lines": 9, "strongest_line_cm-1": 1421, "its_intensity_km_per_mol": 3426, "total_intensity_km_per_mol": 4845, "highest_polar_longitudinal_frequency_cm-1": 1524, "lines": [{"frequency_cm-1": 70, "symmetry": "E2u", "relative_intensity": null, "raman_active": false, "kinetic_energy": "Ba 95%"}, {"frequency_cm-1": 96, "symmetry": "E2g", "relative_intensity": null, "raman_active": true, "kinetic_energy": "Cu 54%, O 30%"}, {"frequency_cm-1": 102, "symmetry": "E1u (⊥ c)", "relative_intensity": 4, "raman_active": false, "kinetic_energy": "Ba 53%, Cu 25%"}, {"frequency_cm-1": 123, "symmetry": "Bg", "relative_intensity": null, "raman_active": false, "kinetic_energy": "Cu 57%, F 27%"}, {"frequency_cm-1": 127, "symmetry": "Au (∥ c)", "relative_intensity": 3, "raman_active": false, "kinetic_energy": "Ba 54%, Cu 20%"}, {"frequency_cm-1": 128, "symmetry": "E2u", "relative_intensity": null, "raman_active": false, "kinetic_energy": "F 77%, O 18%"}, {"frequency_cm-1": 135, "symmetry": "Bu", "relative_intensity": null, "raman_active": false, "kinetic_energy": "Ba 99%"}, {"frequency_cm-1": 170, "symmetry": "E1g", "relative_intensity": null, "raman_active": true, "kinetic_energy": "F 62%, O 38%"}, {"frequency_cm-1": 182, "symmetry": "E1u (⊥ c)", "relative_intensity": 8, "raman_active": false, "kinetic_energy": "O 55%, Cu 17%", "motion": "shifts CO₃ groups"}, {"frequency_cm-1": 183, "symmetry": "E2g", "relative_intensity": null, "raman_active": true, "kinetic_energy": "O 51%, Cu 33%", "motion": "shifts CO₃ groups"}, {"frequency_cm-1": 207, "symmetry": "E1u (⊥ c)", "relative_intensity": 13, "raman_active": false, "kinetic_energy": "F 62%, Cu 37%"}, {"frequency_cm-1": 236, "symmetry": "Au (∥ c)", "relative_intensity": 1, "raman_active": false, "kinetic_energy": "O 51%, Cu 25%, C 15%", "motion": "shifts CO₃ groups"}, {"frequency_cm-1": 244, "symmetry": "E2g", "relative_intensity": null, "raman_active": true, "kinetic_energy": "F 87%"}, {"frequency_cm-1": 246, "symmetry": "Bg", "relative_intensity": null, "raman_active": false, "kinetic_energy": "O 64%, C 19%", "motion": "shifts CO₃ groups"}, {"frequency_cm-1": 250, "symmetry": "E2u", "relative_intensity": null, "raman_active": false, "kinetic_energy": "O 81%, F 19%", "motion": "turns CO₃ groups"}, {"frequency_cm-1": 274, "symmetry": "E1g", "relative_intensity": null, "raman_active": true, "kinetic_energy": "O 62%, F 38%", "motion": "turns CO₃ groups"}, {"frequency_cm-1": 289, "symmetry": "Ag", "relative_intensity": null, "raman_active": true, "kinetic_energy": "O 89%", "motion": "turns CO₃ groups"}, {"frequency_cm-1": 289, "symmetry": "Bu", "relative_intensity": null, "raman_active": false, "kinetic_energy": "O 91%", "motion": "turns CO₃ groups"}, {"frequency_cm-1": 432, "symmetry": "Ag", "relative_intensity": null, "raman_active": true, "kinetic_energy": "F 89%", "motion": "stretches Cu–F"}, {"frequency_cm-1": 451, "symmetry": "Bu", "relative_intensity": null, "raman_active": false, "kinetic_energy": "F 90%", "motion": "stretches Cu–F"}, {"frequency_cm-1": 464, "symmetry": "Au (∥ c)", "relative_intensity": 8, "raman_active": false, "kinetic_energy": "F 66%, Cu 34%", "motion": "stretches Cu–F"}, {"frequency_cm-1": 495, "symmetry": "Bg", "relative_intensity": null, "raman_active": false, "kinetic_energy": "F 64%, Cu 35%", "motion": "stretches Cu–F"}, {"frequency_cm-1": 731, "symmetry": "E1u (⊥ c)", "relative_intensity": 1, "raman_active": false, "kinetic_energy": "O 92%", "motion": "bends CO₃ groups"}, {"frequency_cm-1": 731, "symmetry": "E2g", "relative_intensity": null, "raman_active": true, "kinetic_energy": "O 92%", "motion": "bends CO₃ groups"}, {"frequency_cm-1": 839, "symmetry": "Au (∥ c)", "relative_intensity": 2, "raman_active": false, "kinetic_energy": "C 78%, O 22%", "motion": "bends CO₃ groups"}, {"frequency_cm-1": 847, "symmetry": "Bg", "relative_intensity": null, "raman_active": false, "kinetic_energy": "C 76%, O 23%", "motion": "bends CO₃ groups"}, {"frequency_cm-1": 1093, "symmetry": "Bu", "relative_intensity": null, "raman_active": false, "kinetic_energy": "O 100%", "motion": "stretches C–O symmetrically"}, {"frequency_cm-1": 1094, "symmetry": "Ag", "relative_intensity": null, "raman_active": true, "kinetic_energy": "O 100%", "motion": "stretches C–O symmetrically"}, {"frequency_cm-1": 1421, "symmetry": "E1u (⊥ c)", "relative_intensity": 100, "raman_active": false, "kinetic_energy": "C 74%, O 26%", "motion": "stretches C–O antisymmetrically"}, {"frequency_cm-1": 1424, "symmetry": "E2g", "relative_intensity": null, "raman_active": true, "kinetic_energy": "C 74%, O 26%", "motion": "stretches C–O antisymmetrically"}]}, "structure": {"cell": {"a": 4.913, "c": 9.475}, "sites": [["Ba", "2b", 0, 0, 0], ["Cu", "2c", "1/3", "2/3", 0.25], ["C", "2d", "2/3", "1/3", 0.25], ["O", "6h", 0.3805, 0.1075, 0.25], ["F", "4f", "1/3", "2/3", 0.0502]], "relaxed_in": "r²SCAN", "starting_structure": "a calculated one from the Open Quantum Materials Database"}, "ground_state": {"method": "r²SCAN", "program": "dft", "energy_above_hull_meV_per_atom": 8, "magnetic_order": "ferromagnetic", "kind_of_order_is_decided_in_this_method": false}, "notes_on_the_results": {"notes": ["The Born charges, as means over directions and each element's atoms, are 2.77 for Ba, 2.22 for Cu, 2.43 for C, −1.71 for O and −1.14 for F. A line's dipole needn't follow from the mean Born charges, since their principal values run from 0.51 to 3.40 for C and from −2.82 to −0.85 for O.", "The remaining notes are on the crystal's structure and ground state.", "The crystal lies 8 meV per atom above another structure of this formula, a measured one (COD 1000394) in space group Pbcm.", "The magnetic order is undecided, since the lowest states are too close to rank with confidence.", "Without a U, the gap in r²SCAN of a compound with moments on an open d shell can be several times too narrow."]}, "run_times": {"this_property": ["r²SCAN finite-difference Γ-point phonons with their ground state (16 atoms, 196 k-points, spin-polarised): 98 s on 16 vCPUs (AMD EPYC).", "r²SCAN single point with Berry-phase polarisation, 14 runs (16 atoms, 256 k-points, spin-polarised): 4 to 44 s each on 16 vCPUs, summing to 6.0 min.", "HSE06 single point (16 atoms, 75 k-points, spin-polarised): 19 s on 16 vCPUs (AMD EPYC).", "HSE06 DFPT permittivity and Born charges with their ground state (16 atoms, 75 k-points, further k-points of its own for the field's response, spin-polarised): 3.6 min on 32 vCPUs (Intel Xeon).", "Together these used 4.0 vCPU-hours."]}}